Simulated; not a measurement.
{"formula": "Cu2O3", "space_group": "Fdd2", "property": "Pockels effect", "method": {"name": "r²SCAN perturbation theory for χ⁽²⁾, the Raman tensors, the Born charges and the vibrations at Γ, in a clamped cell at 0 K and at low optical frequency", "program": "The DFT code, with our own scripts for combining those by Veithen, Gonze and Ghosez's formula", "known_error": "The error of these figures isn't known, since our tests against measurement counted no such run."}, "notes": ["Copper's filled 3d levels lie too high in r²SCAN, which often makes the gap far too narrow, so the electrons' response may be several times too large."], "caution": "Some of these results are doubtful; see the notes after them.", "structure": {"cell": {"a": 9.577, "b": 11.875, "c": 3.446}, "sites": [["Cu", "16b", 0.1165, 0.2031, 0], ["O", "8a", 0, 0, 0.0763], ["O", "16b", 0.018, 0.3318, 0.1223]], "relaxed_in": "r²SCAN", "starting_structure": "a calculated one from the Alexandria database"}, "values": {"largest_r_pm_per_V": null, "largest_n3r_pm_per_V": null, "largest_n3r_over_the_permittivity_along_the_field_pm_per_V": null}, "ground_state": {"method": "r²SCAN", "program": "dft", "energy_above_hull_meV_per_atom": 73, "magnetic_order": "none"}, "notes_on_the_results": {"notes": ["This run failed a check, so its figures are only in these notes, as calculated, and aren't given as values. In r²SCAN the least direct gap is only 0.42 eV, under our limit of 0.7 eV, below which a response of third order depends strongly on the gap, and may not be converged.", "The electrons' response keeps r²SCAN's own gap, which is about 0.5 eV on its k-mesh, though a mesh can miss the band edges. The cell is clamped, as above its acoustic resonances, so the part that a piezoelectric strain adds is left out.", "r in pm/V, with its electrons' and its ions' parts in brackets, and x, y and z along a, b and c: r₃₃ = −12.5 (−13.6, +1.12), r₅₁ = −10.3 (−10.6, +0.36), r₁₃ = −6.75 (−7.29, +0.54), r₄₂ = −0.69 (−0.65, −0.03), r₂₃ = −0.33 (−0.45, +0.11), and symmetry gives the rest.", "The largest coefficient for any polarisation of the light and direction of the field is 14.3 pm/V, for light polarised at θ = 37° from z and φ = 0° from x, and a field at θ = 43° from z and φ = 0° from x. The clamped permittivity along that field is 14.9.", "Of that coefficient, taken as positive, the electrons give +15.3 pm/V and the ions −0.90. The ions' largest parts come from the vibrations at 588 cm⁻¹ (−0.78 pm/V, with its kinetic energy 72% on O and 28% on Cu), 393 cm⁻¹ (+0.22 pm/V, with 91% on O) and 644 cm⁻¹ (−0.19 pm/V, with 76% on O and 24% on Cu).", "The electrons' refractive index n at low frequency is 4.071 for light polarised along a, 4.073 along b and 3.370 along c. A field E changes the refractive index n by −n³rE/2.", "The product n³r reaches 709 pm/V, for light polarised at θ = 52° from z and φ = 0° from x, and a field at θ = 48° from z and φ = 0° from x. There n is 3.761 and r is 13.3 pm/V, of which the electrons give +14.1 pm/V and the ions −0.77. The ions' largest parts come from the vibrations at 588 cm⁻¹ (−0.56 pm/V, with its kinetic energy 72% on O and 28% on Cu) and 644 cm⁻¹ (−0.21 pm/V, with 76% on O and 24% on Cu).", "The ratio of n³r to the clamped permittivity along the field reaches 49.5 pm/V, for light polarised at θ = 52° from z and φ = 0° from x, and a field at θ = 28° from z and φ = 0° from x. There n is 3.753, the clamped permittivity is 13.5, and r is 12.6 pm/V, of which the electrons give +13.5 pm/V and the ions −0.84. The ions' largest parts come from the vibrations at 588 cm⁻¹ (−0.75 pm/V, with its kinetic energy 72% on O and 28% on Cu) and 393 cm⁻¹ (+0.22 pm/V, with 91% on O).", "The remaining notes are on the crystal's structure and ground state.", "In r²SCAN, a gap as narrow as this crystal's is often half the real one, or less."]}, "run_times": {"this_property": ["r²SCAN DFPT Raman tensors and χ⁽²⁾ with their ground state (10 atoms, 7×7×7 k-mesh, 12×12×12 k-mesh for the density and further k-points of its own for the field's response): 4.3 min on 16 vCPUs (Intel Xeon).", "r²SCAN DFPT Γ-point phonons, permittivity and Born charges with their ground state (10 atoms, 384 k-points, further k-points of its own for the field's response): 94 s on 16 vCPUs (Intel Xeon).", "Together these used 94 vCPU-minutes."]}}